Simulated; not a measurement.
{"formula": "Mg2SeS", "space_group": "P-4m2", "property": "orbital make-up of the electronic states", "method": {"name": "r²SCAN, with Löwdin's projections of the states", "program": "our DFT code", "known_error": "In our tests on 61 crystals, our DFT code and VASP agreed within 0.05 eV on a centre and 1 point on a share nine times in ten, but another choice of orbitals often changes a share by 10 to 60% of itself, and typically moves a centre by 0.1 eV, or by 0.3 for an early metal's d and 0.7 for a metal's p."}, "notes": ["Our DFT code projects the states on free atoms' orbitals, made orthogonal by Löwdin's method, and our own script averages over energy, so counts and shares are approximate.", "A shell's centre is the mean energy of the middle 80% of its filled states, over all its element's atoms, and its marks are the means around their 10% and 90% points. Its count includes its share of the bonds, so a formally empty shell has one too.", "Energies are from the valence-band top, and states are counted down to −17 eV. A shell may have gaps between its marks, so its centre is a mean and needn't be a level. Weight in a distant band can pull a mark far out, and the centre too.", "The shares of the highest filled and the lowest empty state are means over any states that are degenerate with them. Those within 0.3 eV can differ, since a flatter band nearby can outweigh that state.", "These states are calculated without spin–orbit coupling, which would split Se 4p.", "The remaining notes are on the crystal's structure and ground state.", "The gap in r²SCAN is typically 20 to 30% too narrow, by our tests."], "caution": "Some of these results are doubtful; see the notes after them.", "structure": {"cell": {"a": 4.106, "c": 5.797}, "sites": [["Mg", "2g", 0, 0.5, 0.2627], ["Se", "1a", 0, 0, 0], ["S", "1c", 0.5, 0.5, 0.5]], "relaxed_in": "r²SCAN", "starting_structure": "a calculated one from the Materials Project"}, "values": {"filled_shells": {"Se 4p": {"electrons_per_atom": 5.4, "centre_eV": -1.16, "lower_mark_eV": -2.7, "upper_mark_eV": -0.2}, "S 3p": {"electrons_per_atom": 5.5, "centre_eV": -1.62, "lower_mark_eV": -2.8, "upper_mark_eV": -0.6}}, "shares_within_0.3_eV_of_the_valence_band_top_percent": {"Se 4p": 79, "S 3p": 18, "the rest": 2}, "shares_within_0.3_eV_of_the_conduction_band_bottom_percent": {"S 3p": 2, "Se 4p": 2, "the rest": 97}, "shares_of_the_highest_filled_state_percent": {"Se 4p": 76, "S 3p": 23, "the rest": 2}, "shares_of_the_lowest_empty_state_percent": {"the rest": 100}}, "ground_state": {"method": "r²SCAN", "program": "our DFT code", "energy_above_hull_meV_per_atom": 26, "magnetic_order": "none"}, "notes_on_the_results": {"notes": ["The rest of the states lies in shells that aren't named, such as most elements' outer s, or in no orbital, as between the atoms. At the conduction-band bottom it is so large that the named shells are a poor description. Most metals' empty p shells aren't projected on, so their neighbours' counts and shares take in part of that weight."]}, "run_times": {"this_property": ["Our DFT code, r²SCAN single point with density of states (4 atoms, 180 k-points, 1,960-point k-mesh for the density of states): 50 s on 4 vCPUs (Intel Xeon)."]}}